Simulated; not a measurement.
{"formula": "BaSbO2I", "space_group": "Cmcm", "property": "orbital make-up of the electronic states", "method": {"name": "r²SCAN+rVV10, with Löwdin's projections of the states", "program": "our DFT code", "known_error": "In our tests on 61 crystals, our DFT code and VASP agreed within 0.05 eV on a centre and 1 point on a share nine times in ten, but another choice of orbitals often changes a share by 10 to 60% of itself, and typically moves a centre by 0.1 eV, or by 0.3 for an early metal's d and 0.7 for a metal's p."}, "notes": ["Our DFT code projects the states on free atoms' orbitals, made orthogonal by Löwdin's method, and our own script averages over energy, so counts and shares are approximate.", "A shell's centre is the mean energy of the middle 80% of its filled states, over all its element's atoms, and its marks are the means around their 10% and 90% points. Its count includes its share of the bonds, so a formally empty shell has one too.", "What a shell has below the lowest energy that is counted, as in the 2s bands of N, O and F, is left out, so its count can be short.", "Energies are from the valence-band top, and states are counted down to −12 eV, or −17 for Ba 5p and Sb 5s. A shell may have gaps between its marks, so its centre is a mean and needn't be a level. Weight in a distant band can pull a mark far out, and the centre too.", "The shares of the highest filled and the lowest empty state are means over any states that are degenerate with them. Those within 0.3 eV can differ, since a flatter band nearby can outweigh that state.", "The rest of the states lies in shells that aren't named, such as most elements' outer s, or in no orbital, as between the atoms. Most metals' empty p shells aren't projected on, so their neighbours' counts and shares take in part of that weight.", "The empty d shell of Ba is projected on for the shares, and not for the counts.", "The d shell of Ba is wide enough to take in part of the neighbours' states, so its weight in the filled states can be too high.", "These states are calculated without spin–orbit coupling, which would split Ba 5p, I 5p and Sb 5p.", "The remaining notes are on the crystal's structure and ground state.", "The gap in r²SCAN+rVV10 is typically 20 to 30% too narrow, by our tests."], "structure": {"cell": {"a": 6.032, "b": 14.195, "c": 5.642}, "sites": [["Ba", "4c", 0, 0.1075, 0.25], ["Sb", "4c", 0, 0.4369, 0.25], ["O", "8e", 0.2875, 0, 0], ["I", "4c", 0, 0.75, 0.25]], "relaxed_in": "r²SCAN+rVV10", "starting_structure": "a calculated one, made by putting other elements into a structure from the Materials Project or the Crystallography Open Database and relaxing it with the learned potential PET-OMat"}, "values": {"filled_shells": {"Ba 5p": {"electrons_per_atom": 5.9, "centre_eV": -11.68, "lower_mark_eV": -12.2, "upper_mark_eV": -10.8}, "Sb 5s": {"electrons_per_atom": 1.5, "centre_eV": -6.51, "lower_mark_eV": -9.4, "upper_mark_eV": -0.5}, "Sb 5p": {"electrons_per_atom": 1.6, "centre_eV": -3.62, "lower_mark_eV": -5.4, "upper_mark_eV": -0.6}, "O 2p": {"electrons_per_atom": 5.1, "centre_eV": -3.15, "lower_mark_eV": -6.4, "upper_mark_eV": -1.5}, "I 5p": {"electrons_per_atom": 5.7, "centre_eV": -1.74, "lower_mark_eV": -2.9, "upper_mark_eV": -0.8}}, "shares_within_0.3_eV_of_the_valence_band_top_percent": {"O 2p": 43, "Sb 5s": 21, "Sb 5p": 18, "I 5p": 12, "Ba 5d": 2, "the rest": 4}, "shares_within_0.3_eV_of_the_conduction_band_bottom_percent": {"Sb 5p": 61, "Ba 5d": 6, "I 5p": 4, "O 2p": 3, "the rest": 27}, "shares_of_the_highest_filled_state_percent": {"O 2p": 46, "Sb 5s": 21, "Sb 5p": 16, "I 5p": 12, "Ba 5d": 1, "the rest": 3}, "shares_of_the_lowest_empty_state_percent": {"Sb 5p": 62, "Ba 5d": 3, "I 5p": 2, "O 2p": 1, "the rest": 31}}, "ground_state": {"method": "r²SCAN+rVV10", "program": "our DFT code", "energy_above_hull_meV_per_atom": 0, "magnetic_order": "none"}, "notes_on_the_results": {"notes": ["The highest energy at which Ba 5p holds most of the states is −11.09 eV, and the next band begins 1.50 eV above that."]}, "run_times": {"this_property": ["Our DFT code, r²SCAN+rVV10 single point with density of states, 2 runs (10 atoms, 5×5×5 k-mesh, 10×10×10 k-mesh for the density of states): 32 to 72 s each on 16 vCPUs (Intel Xeon).", "Of these, the runs added for the analysis of the shells (methods run: r²SCAN+rVV10) used 19 vCPU-minutes.", "Of these, the runs added for the analysis of the band edges (methods run: r²SCAN+rVV10) used 8.5 vCPU-minutes.", "A calculation may also rest on runs that weren't added for it."]}}